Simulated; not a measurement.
{"formula": "La11Mg9Ag4", "space_group": "Cmmm", "property": "relaxed structure and formation energy", "method": {"name": "r²SCAN", "program": "dft", "known_error": "On alloys and other crystals with few anions or none in our tests, it missed measured formation enthalpies by 0.05 eV per atom and volumes by 1.5% on average. Its competing phases and elements may have used any of our builds. Put on one zero, their energies agreed within 0.13 meV per atom in nine of ten, but about one magnetic run in fifty ended in another state."}, "notes": ["The hull is built from a list of measured and predicted phases of these elements, in the same method. Most of those were relaxed by a learned potential and then loosely by DFT, which in a few left the potential's cell as it was.", "In our tests the cohesive energies of 22 transition metals missed by 0.4 eV per atom on average, and a compound carries its elements' errors in proportion.", "The states at the Fermi level are averaged over about 0.1 eV.", "A label such as La1 counts that element's sites, in the structure's order.", "The formation energy is relative to double hcp La, hcp Mg and fcc Ag.", "Our list of phases has no other structure of this formula, so none was compared."], "caution": "Some of these results are doubtful; see the notes after them.", "structure": {"cell": {"a": 15.633, "b": 23.576, "c": 3.871}, "sites": [["La", "2a", 0, 0, 0], ["La", "4g", 0.2983, 0, 0], ["La", "4i", 0, 0.1615, 0], ["La", "4i", 0, 0.371, 0], ["La", "8p", 0.2342, 0.1773, 0], ["Mg", "2c", 0.5, 0, 0.5], ["Mg", "8q", 0.1017, 0.266, 0.5], ["Mg", "8q", 0.1437, 0.0724, 0.5], ["Ag", "8q", 0.1543, 0.3991, 0.5]], "relaxed_in": "r²SCAN", "before_relaxation": {"source": "a calculated one from the Alexandria database", "space_group": "Cmmm", "cell": {"a": 15.481, "b": 23.354, "c": 3.934}, "sites": [["La", "2a", 0, 0, 0], ["La", "4g", 0.2879, 0, 0], ["La", "4i", 0, 0.1645, 0], ["La", "4i", 0, 0.3667, 0], ["La", "8p", 0.2361, 0.176, 0], ["Mg", "2c", 0.5, 0, 0.5], ["Mg", "8q", 0.1048, 0.2644, 0.5], ["Mg", "8q", 0.138, 0.0749, 0.5], ["Ag", "8q", 0.1523, 0.4011, 0.5]]}}, "values": {"formation_energy_eV_per_atom": -0.177, "energy_above_hull_meV_per_atom": 12, "cohesive_energy_eV_per_atom": 3.1, "band_gap_eV": 0.0, "states_at_fermi_level_per_eV_per_atom": 0.91, "unenhanced_sommerfeld_coefficient_mJ_per_K2_per_mol_of_atoms": 2.15, "density_g_per_cm3": 5.07, "volume_Å3_per_atom": 29.72, "magnetic_order": "ferromagnetic", "kind_of_order_is_decided_in_this_method": false, "net_moment_μB_per_formula_unit": 0.52, "dimensions_of_bonding": 3, "is_polar": false, "nearest_neighbours_Å": {"La–Ag": 3.16, "Mg–Mg": 3.18, "Mg–Ag": 3.23, "La–Mg": 3.42}, "neighbours": {"La1": "8 Mg at 3.42 Å and 4 La (2 at 3.81 and 2 at 3.87 Å) [cuboctahedron]", "La2 and La4": "4 Ag at 3.16 Å, 6 Mg at 3.52 to 3.70 Å and 2 La at 3.87 Å", "La3": "8 Mg (4 at 3.51 and 4 at 3.63 Å) and 5 La (2 at 3.68, 1 at 3.81 and 2 at 3.87 Å)", "La5": "2 Ag at 3.17 Å, 6 Mg (2 at 3.45, 2 at 3.48 and 2 at 3.52 Å) and 4 La (1 at 3.46, 1 at 3.68 and 2 at 3.87 Å)", "Mg1": "4 Ag at 3.39 Å and 8 La (4 at 3.60 and 4 at 3.70 Å)", "Mg2 and Mg3": "1 Mg at 3.18 to 3.41 Å, 1 Ag at 3.23 to 3.24 Å and 8 La at 3.42 to 3.63 Å", "Ag": "6 La (4 at 3.16 and 2 at 3.17 Å) and 3 Mg (1 at 3.23, 1 at 3.24 and 1 at 3.39 Å)"}, "shortest_distances_of_other_pairs_Å": {"Ag–Ag": 3.87}, "lowest_mixture_of_other_formulas": [{"formula": "LaMgAg", "space_group": "P-62m", "share_of_atoms": 0.5, "formation_energy_eV_per_atom": -0.268, "structure_is_from": "the Materials Project"}, {"formula": "LaMg", "space_group": "Pm-3m", "share_of_atoms": 0.361, "formation_energy_eV_per_atom": -0.125, "structure_is_from": "the Materials Project"}, {"formula": "La4Mg", "space_group": "I4/mmm", "share_of_atoms": 0.139, "formation_energy_eV_per_atom": -0.065, "structure_is_from": "the Materials Project"}], "energy_above_that_mixture_meV_per_atom": 12}, "notes_on_the_results": {"notes": ["DFT reaches this structure both by itself and after a learned potential has taken the relaxation's first steps. No distortion of lower symmetry was looked for, except any that an order of spins or orbitals brings, so the crystal may be unstable against one.", "The relaxed crystal is itself among the listed phases, one from Alexandria.", "The magnetic order is undecided, since the lowest states are too close to rank with confidence. DFT often gives a metal weak moments that the real one lacks, so this one's may not be real."]}, "run_times": {"relaxation_and_ground_state": ["The learned potential PET-MAD, first guess at the structure, which DFT may not use (24 atoms): 28 s on 4 vCPUs (Intel Xeon).", "r²SCAN single point, 2 runs (24 atoms, 18 k-points, spin-polarised): 95 s to 2.1 min each on 4 vCPUs (AMD EPYC).", "r²SCAN single point, 11 runs: from 11 s (24 atoms, 56 k-points, light settings) to 4.0 min (48 atoms, 32 k-points, spin-polarised, light settings) on 16 vCPUs, summing to 12 min.", "r²SCAN relaxation, 4 runs (24 atoms, spin-polarised): from 48 s (24 k-points, 5 steps) to 2.1 min (64 k-points, 5 steps) on 16 vCPUs (AMD EPYC), summing to 6.7 min.", "r²SCAN single point with band energies (24 atoms, 168 k-points, bands at 72 k-points, spin-polarised): 3.7 min on 16 vCPUs (AMD EPYC).", "Together these used 6.2 vCPU-hours."]}}